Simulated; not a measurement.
{"formula": "Ce3NdPm2N6", "space_group": "C2/m", "property": "Bader charges", "method": {"name": "r²SCAN, with Bader's analysis of the density", "program": "our DFT code", "known_error": "In our tests on ten compounds of lanthanides with 4f in the core, our DFT code's charge on the lanthanide was 0.03 to 0.08 e higher than VASP's, and no other element's differed by more."}, "notes": ["A Bader charge is not an oxidation state: in a salt it's usually smaller, and in an alloy it also counts how the atoms share the space.", "Our own script averages the atoms' charges, and gives any maximum of the density on a bond between two like atoms of a non-metal or metalloid to those atoms.", "Electrons between the atoms, as in an electride, count as an atom's unless the density has a maximum there.", "The remaining notes are on the crystal's structure and ground state.", "Nd and Pm are calculated as trivalent, with their 4f electrons held in the core, so those moments and levels are left out. Their PAW files are pslibrary's, regenerated with an added f projector that was set by agreement with VASP.", "r²SCAN leaves the 4f electron of trivalent Ce at the Fermi level, which can make an insulator a metal. A partly filled 4f shell has several states in r²SCAN, and a calculation can end in one that is up to 0.1 eV per atom above the lowest.", "r²SCAN can give a metal moments that are too large, or that the real one lacks, and can choose the wrong order."], "values": {"mean_charges_e": {"Ce": 1.83, "Nd": 1.75, "Pm": 1.76, "N": -1.79}, "mean_basin_volumes_Å3": {"Ce": 17.7, "Nd": 17.9, "Pm": 17.4, "N": 15.3}}, "structure": {"cell": {"a": 6.229, "b": 10.79, "c": 6.234, "beta": 109.43}, "sites": [["Ce", "2a", 0, 0, 0], ["Ce", "4g", 0, 0.3331, 0], ["Nd", "2d", 0, 0.5, 0.5], ["Pm", "4h", 0, 0.1667, 0.5], ["N", "4i", 0.2509, 0, 0.7594], ["N", "8j", 0.2458, 0.1677, 0.2404]], "relaxed_in": "r²SCAN", "starting_structure": "a calculated one from the Alexandria database"}, "ground_state": {"method": "r²SCAN", "program": "our DFT code", "energy_above_hull_meV_per_atom": 0, "magnetic_order_without_the_4f_moments_of_Nd_and_Pm": "antiferromagnetic"}, "run_times": {"this_property": ["Our DFT code, r²SCAN single point with Bader charges (24 atoms, 256 k-points, spin-polarised): 2.8 min on 16 vCPUs (Intel Xeon)."]}}